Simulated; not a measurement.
{"formula": "Y3Ni2Ge4", "space_group": "C2/m", "property": "electric field gradients and quadrupole couplings", "method": {"name": "r²SCAN", "program": "our DFT code", "known_error": "In our tests on 74 crystals, 83 quadrupole couplings of various elements lay typically 10% from the measured ones, and within 25% four times in five, though small ones can be far off."}, "notes": ["The gradients are for atoms at rest. Vzz is the tensor's principal value of largest size. A coupling is the size of eQVzz/h, for the isotope's tabulated quadrupole moment Q (Stone, IAEA, INDC(NDS)-0833, 2021). A site's number counts its element's sites in the structure's order.", "The gradient at Ni is less sure than the known error says. In our repeats of gradients over 0.3 × 10²¹ V/m² that passed our other checks, our DFT code's and VASP's sizes differed by over a quarter at 17 of 48 sites of Ni and 12 of 44 of Ir, against 4% of all others."], "caution": "Some of these results are doubtful; see the notes after them.", "structure": {"cell": {"a": 10.617, "b": 4.13, "c": 8.032, "beta": 106.61}, "sites": [["Y", "2a", 0, 0, 0], ["Y", "4i", 0.3757, 0, 0.3072], ["Ni", "4i", 0.3065, 0, 0.6292], ["Ge", "4i", 0.0922, 0, 0.3993], ["Ge", "4i", 0.2913, 0, 0.9226]], "relaxed_in": "r²SCAN", "starting_structure": "a calculated one from the Open Quantum Materials Database"}, "values": {"sites": {"Y1": {"Vzz_1e21_V_per_m2": 1.97, "asymmetry": 0.17}, "Y2": {"Vzz_1e21_V_per_m2": 1.28, "asymmetry": 0.66}, "Ni": {"Vzz_1e21_V_per_m2": 1.4, "asymmetry": 0.23, "isotope": "61Ni", "quadrupole_coupling_size_MHz": 5.48, "highest_NQR_line_MHz": 2.77}, "Ge1": {"Vzz_1e21_V_per_m2": 10.7, "asymmetry": 0.59, "Vzz_axis": "at 65° to its shortest bond (to Ni)", "isotope": "73Ge", "quadrupole_coupling_size_MHz": 50.9, "highest_NQR_line_MHz": 8.23}, "Ge2": {"Vzz_1e21_V_per_m2": -13.5, "asymmetry": 0.13, "Vzz_axis": "at 51° to its shortest bond (to Ni)", "isotope": "73Ge", "quadrupole_coupling_size_MHz": 63.9, "highest_NQR_line_MHz": 10.6}}}, "ground_state": {"method": "r²SCAN", "program": "our DFT code", "energy_above_hull_meV_per_atom": 6, "magnetic_order": "none"}, "notes_on_the_results": {"notes": ["By Löwdin's projections, Ge1's p orbital along the axis of Vzz holds 0.93 electrons, and the two across it 1.13 each on average; Ge2's p orbital along the axis of Vzz holds 1.18 electrons, and the two across it 0.92 each on average. These counts move charge from anions to cations, so they compare only between sites with like neighbours, and to about 0.03 electron. In our tests such counts followed large changes of a gradient, but not always those of about 10%.", "At Y1, Y2 and Ni, a coarser mesh of k-points may change the gradient by up to a quarter, or by 0.04 × 10²¹ V/m² where it is small."]}, "run_times": {"this_property": ["Our DFT code, r²SCAN single point with electric field gradients, 2 runs (9 atoms): 25 s (1,280 k-points) and 50 s (2,800 k-points) on 16 vCPUs (AMD EPYC).", "Our DFT code, r²SCAN single point (9 atoms, 576 k-points): 21 s on 16 vCPUs (AMD EPYC).", "Together these used 26 vCPU-minutes."]}}